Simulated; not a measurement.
{"formula": "CaLa2Te4", "space_group": "I-42d", "property": "refractive index and optical absorption", "method": {"name": "r²SCAN+rVV10 by independent particles, moved to HSE06's gap, without excitons, local fields, phonons or spin–orbit coupling", "program": "dft", "known_error": "In our tests on 54 crystals with direct gaps over 1.2 eV, it missed the refractive index measured below the gap by 3% on average, while Abbe numbers were about a quarter too high, and absorption near the edge was often only half the measured."}, "notes": ["If p, d or f levels of Te form a band edge, spin–orbit coupling mixes them, which can brighten a weak or forbidden transition, though not one that parity forbids. r²SCAN+rVV10 misplaces the f levels of La, so the transitions from or to them are unreliable.", "The onsets share the error of HSE06's gap. In our tests on 150 semiconductors to which it gave 1 to 4 eV, HSE06 missed the measured gap by 0.3 eV on average, and was up to about 1 eV too narrow in ionic ones.", "The remaining notes are on the crystal's structure and ground state.", "The gap in r²SCAN+rVV10 is typically 20 to 30% too narrow, by our tests.", "With spin–orbit coupling a gap in r²SCAN+rVV10 is usually too narrow, so it needn't be nearer the real one than the gap without."], "caution": "Some of these results are doubtful; see the notes after them.", "structure": {"cell": {"a": 9.598, "c": 9.735}, "sites": [["Ca", "4a", 0, 0, 0], ["La", "8d", 0.3739, 0.25, 0.125], ["Te", "16e", 0.0738, 0.1798, 0.3021]], "relaxed_in": "r²SCAN+rVV10", "starting_structure": "a calculated one from the Materials Project"}, "values": {"refractive_index_at_long_wavelengths": 3.06, "electronic_permittivity": 9.37, "refractive_index_at_589_nm": 3.74, "refractive_index_at_589_nm_by_polarisation": {"across c": 3.73, "along c": 3.77}, "birefringence_at_long_wavelengths": 0.034, "birefringence_at_589_nm": 0.043, "abbe_number": null, "onset_of_direct_absorption_at_1_per_μm_eV": 2.06, "onset_above_band_gap_eV": 0.23, "onset_of_direct_absorption_at_10_per_μm_eV": 2.44, "direct_absorption_at_589_nm_per_μm": 1.4, "efficiency_of_an_ideal_solar_cell_0.5_μm_thick_by_direct_absorption_percent": 19.7}, "ground_state": {"method": "r²SCAN+rVV10", "program": "dft", "energy_above_hull_meV_per_atom": 19, "magnetic_order": "none"}, "notes_on_the_results": {"notes": ["Every transition is moved up by 0.29 eV, which makes the least direct gap 1.84 eV, as in HSE06. That is also its band gap, to within 0.02 eV.", "The transition across r²SCAN+rVV10's least direct gap, at Γ, is weak: its Kane energy 2|p|²/m is 0.22 eV, as a mean over polarisations (0.33 across c and 0.00 along c). That is summed over the 2 transitions within about 0.03 eV of the lowest. The first transition at that point whose mean Kane energy is 1 eV or more lies 0.86 eV higher.", "The polarisations' onsets lie close together: their spread, from where one reaches 1 per μm to where all do, is 0.02 eV.", "Up to 9 eV, the mean ε₂, smoothed, has a peak of 15 at 3.7 eV.", "Light of 589 nm lies above the direct gap, so the index there is the real part of a complex one, which we haven't tested and which can change fast with the wavelength. The mean index rises by 0.5878 from 656 to 486 nm, for an Abbe number of 4.7, which doesn't count, since the crystal absorbs at or near those wavelengths.", "Sunlight (AM1.5G) offers 18.9 mA/cm² above the band gap of 1.83 eV, of which a film 500 nm thick on a mirror, with no reflection at its front, absorbs 14.1. With only the radiative loss of a perfect absorber with that gap, a film's efficiency would be 19.7%.", "Spin–orbit coupling, which is left out, narrows the least direct gap by 0.31 eV, and may move the onsets by as much. The absorption at 589 nm could then be much stronger. A solar cell's efficiency could be far from this one."]}, "run_times": {"this_property": ["HSE06 single point with band energies (14 atoms, 3×3×3 k-mesh, bands at 5 k-points): 75 s on 16 vCPUs (AMD EPYC).", "r²SCAN+rVV10 single point with independent-particle optics, 2 runs (14 atoms, 32 k-points): 52 s (1 k-point for the optics, 86 empty bands) and 9.2 min (136 empty bands) on 4 vCPUs (AMD EPYC).", "Together these used 60 vCPU-minutes."]}}